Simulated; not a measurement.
{"formula": "C20H10BF2N3S4", "space_group": "P-1", "property": "relaxed structure and formation energy", "method": {"name": "r²SCAN+rVV10", "program": "dft", "known_error": "On molecular and organic crystals with hydrogen in our tests, none with a Hubbard U, it put 14 formation energies 0.1 eV per atom below their measured enthalpies, and made volumes 5% too small, on average. Its competing phases and elements may have used any of our builds. Put on one zero, their energies agreed within 0.13 meV per atom in nine of ten, but about one magnetic run in fifty ended in another state."}, "notes": ["The hull is built from a list of measured and predicted phases of these elements, in the same method. Most of those were relaxed by a learned potential and then loosely by DFT, which in a few left the potential's cell as it was.", "The formation energy leaves out zero-point energy, which matters with so much hydrogen.", "The cohesive energy is relative to free atoms, and not to free molecules.", "An organic compound can lie far above the hull and still keep, since its bonds change only over high barriers.", "The groups are judged by their atoms' distances, and leave out bonds to metals.", "A label such as C1 counts that element's sites, in the structure's order.", "Our list of phases has no other structure of this formula, so none was compared."], "caution": "Some of these results are doubtful; see the notes after them.", "values": {"formation_energy_eV_per_atom": -0.139, "energy_above_hull_meV_per_atom": 246, "cohesive_energy_eV_per_atom": 5.45, "band_gap_eV": 1.78, "gap_is_direct": false, "least_direct_gap_eV": 1.79, "density_g_per_cm3": 1.68, "volume_Å3_per_atom": 11.62, "magnetic_order": "none", "covalent_groups_of_non_metals_per_formula_unit": {"C20H10BF2N3S4": 1}, "dimensions_of_bonding": 0, "is_polar": false, "nearest_neighbours_Å": {"C–H": 1.08, "C–N": 1.32, "B–F": 1.37, "C–C": 1.37, "C–S": 1.72}, "neighbours": {"C1, C5, C14, C16, C18, C19 and C20": "1 H at 1.08 Å and 2 C at 1.37 to 1.42 Å (C–C–C 111 to 121°)", "C2, C4, C6, C8, C11 and C17": "2 C at 1.37 to 1.45 Å (114 to 127° apart) and 1 S at 1.72 to 1.76 Å", "C3 and C12": "1 H at 1.08 Å, 1 C at 1.37 Å and 1 S at 1.72 to 1.73 Å (C–C–S 113°)", "C7, C9 and C15": "1 N at 1.36 to 1.37 Å and 2 C at 1.39 to 1.45 Å", "C10": "1 H at 1.08 Å, 1 N at 1.33 Å and 1 C at 1.38 Å (N–C–C 120°)", "C13": "2 N at 1.32 and 1.36 Å and 1 C at 1.44 Å", "H1, H2, H3, H4, H5, H6, H7, H8, H9 and H10": "1 C at 1.08 Å", "B": "2 F at 1.37 and 1.39 Å (111° apart) and 2 N at 1.55 and 1.61 Å", "N1 and N2": "2 C at 1.33 to 1.36 Å (106 to 122° apart) and 1 B at 1.55 to 1.61 Å", "N3": "2 C at 1.32 and 1.37 Å (104° apart)", "S1, S2, S3 and S4": "2 C at 1.72 to 1.76 Å (91 to 92° apart)", "F1 and F2": "1 B at 1.37 to 1.39 Å"}, "lowest_mixture_of_other_formulas": [{"formula": "C", "share_of_atoms": 0.5}, {"formula": "(NH4)2S5", "space_group": "P2_1/c", "share_of_atoms": 0.281, "formation_energy_eV_per_atom": -0.3, "structure_is_from": "the Materials Project"}, {"formula": "BNH3F3", "space_group": "Pbca", "share_of_atoms": 0.133, "formation_energy_eV_per_atom": -1.88, "structure_is_from": "the Materials Project"}, {"formula": "(NH4)2S", "space_group": "Fm-3m", "share_of_atoms": 0.069, "formation_energy_eV_per_atom": -0.377, "structure_is_from": "OQMD"}, {"formula": "BN", "space_group": "P6_3/mmc", "share_of_atoms": 0.017, "formation_energy_eV_per_atom": -1.409, "structure_is_from": "the Materials Project"}], "energy_above_that_mixture_meV_per_atom": 246}, "structure": {"cell": {"a": 7.409, "b": 11.928, "c": 11.904, "alpha": 64.96, "beta": 84.01, "gamma": 77.34}, "sites": [["C", "2i", 0.049, 0.4396, 0.2525], ["C", "2i", 0.0779, 0.3853, 0.1658], ["C", "2i", 0.1231, 0.293, 0.0117], ["C", "2i", 0.2055, 0.4762, 0.2662], ["C", "2i", 0.2123, 0.9823, 0.7259], ["C", "2i", 0.2243, 0.1115, 0.6675], ["C", "2i", 0.2325, 0.5267, 0.3531], ["C", "2i", 0.2409, 0.3395, 0.5668], ["C", "2i", 0.2458, 0.4682, 0.4829], ["C", "2i", 0.2586, 0.9805, 0.2328], ["C", "2i", 0.2553, 0.3805, 0.1131], ["C", "2i", 0.2627, 0.931, 0.8476], ["C", "2i", 0.2793, 0.6564, 0.4268], ["C", "2i", 0.2842, 0.0379, 0.3081], ["C", "2i", 0.2887, 0.7834, 0.4037], ["C", "2i", 0.2813, 0.328, 0.0245], ["C", "2i", 0.2809, 0.1565, 0.7462], ["C", "2i", 0.2877, 0.2857, 0.69], ["C", "2i", 0.3149, 0.9636, 0.4339], ["C", "2i", 0.3161, 0.835, 0.4837], ["H", "2i", 0.0777, 0.5492, 0.6955], ["H", "2i", 0.0991, 0.2519, 0.9507], ["H", "2i", 0.1664, 0.9295, 0.6833], ["H", "2i", 0.2341, 0.0318, 0.1343], ["H", "2i", 0.2686, 0.8353, 0.9155], ["H", "2i", 0.2817, 0.1383, 0.2683], ["H", "2i", 0.3286, 0.3388, 0.7342], ["H", "2i", 0.3384, 0.0067, 0.4935], ["H", "2i", 0.34, 0.7749, 0.5811], ["H", "2i", 0.4074, 0.3165, 0.9728], ["B", "2i", 0.2491, 0.7742, 0.205], ["N", "2i", 0.2558, 0.6471, 0.3195], ["N", "2i", 0.2621, 0.8568, 0.2806], ["N", "2i", 0.2751, 0.5518, 0.5272], ["S", "2i", 0.0567, 0.6759, 0.8946], ["S", "2i", 0.1838, 0.2305, 0.5207], ["S", "2i", 0.324, 0.0375, 0.8917], ["S", "2i", 0.3892, 0.4442, 0.1715], ["F", "2i", 0.0902, 0.8173, 0.1383], ["F", "2i", 0.403, 0.7764, 0.1278]], "relaxed_in": "r²SCAN+rVV10", "before_relaxation": {"source": "a measured one from the Crystallography Open Database", "space_group": "P-1", "cell": {"a": 7.491, "b": 11.994, "c": 12.088, "alpha": 65.07, "beta": 83.92, "gamma": 77.77}, "sites": [["C", "2i", 0.051, 0.4357, 0.2534], ["C", "2i", 0.0804, 0.3827, 0.1664], ["C", "2i", 0.1254, 0.2956, 0.0112], ["C", "2i", 0.2064, 0.4692, 0.269], ["C", "2i", 0.2193, 0.9784, 0.7216], ["C", "2i", 0.232, 0.1105, 0.6677], ["C", "2i", 0.2326, 0.521, 0.355], ["C", "2i", 0.2454, 0.3359, 0.5665], ["C", "2i", 0.2464, 0.4651, 0.4816], ["C", "2i", 0.2518, 0.9757, 0.2306], ["C", "2i", 0.2549, 0.377, 0.1168], ["C", "2i", 0.2697, 0.9319, 0.8469], ["C", "2i", 0.2714, 0.6539, 0.4247], ["C", "2i", 0.2763, 0.034, 0.3038], ["C", "2i", 0.28, 0.7816, 0.4005], ["C", "2i", 0.2817, 0.3269, 0.0267], ["C", "2i", 0.286, 0.1545, 0.7452], ["C", "2i", 0.2936, 0.2884, 0.6924], ["C", "2i", 0.3063, 0.9625, 0.4274], ["C", "2i", 0.3076, 0.8343, 0.4782], ["H", "2i", 0.0617, 0.5536, 0.7049], ["H", "2i", 0.1157, 0.2603, 0.9555], ["H", "2i", 0.1849, 0.9325, 0.6821], ["H", "2i", 0.2323, 0.0235, 0.1458], ["H", "2i", 0.2709, 0.8474, 0.9026], ["H", "2i", 0.2728, 0.1217, 0.2699], ["H", "2i", 0.3242, 0.3343, 0.7331], ["H", "2i", 0.3261, 0.0014, 0.4779], ["H", "2i", 0.3266, 0.7849, 0.5628], ["H", "2i", 0.3934, 0.317, 0.9837], ["B", "2i", 0.2434, 0.7677, 0.2058], ["N", "2i", 0.2501, 0.643, 0.3199], ["N", "2i", 0.2554, 0.8521, 0.2791], ["N", "2i", 0.271, 0.5506, 0.5249], ["S", "2i", 0.0547, 0.6736, 0.8975], ["S", "2i", 0.1913, 0.2258, 0.5232], ["S", "2i", 0.327, 0.0389, 0.8886], ["S", "2i", 0.3895, 0.437, 0.1776], ["F", "2i", 0.0872, 0.8091, 0.1409], ["F", "2i", 0.3952, 0.7702, 0.1302]]}}, "measured": ["Measured at 133 K: a = 7.491 Å, b = 11.994 Å, c = 12.088 Å, α = 65.07°, β = 83.92° and γ = 77.77° (Guo et al., The Journal of Physical Chemistry C, 2017; COD 1548290). The relaxed volume is 3.4% smaller. In the measured cell, the relaxed fractional coordinates put every atom but H within 0.12 Å of its measured place, and every H within 0.26 Å. A measured place of H is often rough, above all where it was found with X-rays, which hardly see H and put it too near the atom that it is bonded to."], "notes_on_the_results": {"notes": ["DFT reaches this structure both by itself and after a learned potential has taken the relaxation's first steps. No distortion of lower symmetry was looked for, except any that an order of spins or orbitals brings, so the crystal may be unstable against one.", "The strongest bonds, judged by their lengths, form separate C₂₀H₁₀BN₃S₄F₂ groups, and the shortest contact between those is H–F at 2.17 Å. Between atoms other than H it is C–F at 2.96 Å.", "The formation energy is relative to graphite, H₂ molecules, α-rhombohedral B, N₂ molecules, orthorhombic S₈ and F₂ molecules.", "No moments survive from a start with parallel spins.", "The band gap is indirect, from a point near k = (0.28, 0.29, −0.28) to the zone-boundary point k = (0.5, 0, 0). The least direct gap lies at the zone-boundary point k = (0.5, 0, 0.5). Here k is in the reciprocal axes of the conventional cell.", "In our tests on crystals of molecules, so narrow a gap in r²SCAN+rVV10 was typically 25 to 40% narrower than HSE06's, which may itself be too narrow."]}, "run_times": {"relaxation_and_ground_state": ["The learned potential PET-MAD, first guess at the structure, which DFT may not use (80 atoms): 83 s on 4 vCPUs (AMD EPYC).", "r²SCAN+rVV10 single point, 2 runs (80 atoms, 12 k-points, spin-polarised): 14 to 20 s each on 16 vCPUs (AMD EPYC).", "r²SCAN+rVV10 relaxation, 5 runs (80 atoms): from 18 s (12 k-points, 2 steps) to 47 s (12 k-points, 10 steps) on 16 vCPUs, summing to 2.5 min.", "r²SCAN+rVV10 single point with band energies, 2 runs (80 atoms, 12 k-points): 49 s (bands at 45 k-points) and 2.0 min (bands at 84 k-points) on 16 vCPUs (Intel Xeon).", "Together these used 99 vCPU-minutes."]}}